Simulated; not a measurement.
{"formula": "Sc10RuPd3", "space_group": "P6_3/mmc", "property": "electric field gradients and quadrupole couplings", "method": {"name": "r²SCAN", "program": "our DFT code", "known_error": "In our tests on 74 crystals, none a known magnet or with a U, 83 quadrupole couplings lay typically 10% from the measured ones, but small ones can be far off, and in four salts with nearly degenerate d orbitals Fe's Mössbauer splittings were mostly 1.6 to 3 times too large."}, "notes": ["The gradients are for atoms at rest. Vzz is the tensor's principal value of largest size. A coupling is the size of eQVzz/h, for the isotope's tabulated quadrupole moment Q (Stone, IAEA, INDC(NDS)-0833, 2021). A site's number counts its element's sites in the structure's order.", "The gradient at Pd is what is left of large parts that cancel. In our repeats of gradients over 0.3 × 10²¹ V/m² that passed our other checks, our DFT code's and VASP's sizes differed by over a quarter at 3 of 36 sites of Pd and 12 of 55 of Pt.", "The gradients are those of the magnetic state, whose order, uneven filling of the orbitals or slight distortion can give a site a gradient or an asymmetry that the structure's symmetry forbids. Where it makes a site's atoms differ, the largest is given. An NQR line leaves out the hyperfine field of that order, which would split it."], "caution": "Some of these results are doubtful; see the notes after them.", "structure": {"cell": {"a": 8.682, "c": 8.822}, "sites": [["Sc", "2a", 0, 0, 0], ["Sc", "6h", 0.5414, 0.0828, 0.25], ["Sc", "12k", 0.2061, 0.4122, 0.0563], ["Ru", "2c", "1/3", "2/3", 0.25], ["Pd", "6h", 0.8814, 0.7628, 0.25]], "relaxed_in": "r²SCAN", "starting_structure": "a guess, made by putting other elements into another crystal's structure, and relaxing or resizing it with learned potentials"}, "values": {"sites": {"Sc1": {"Vzz_1e21_V_per_m2": -1.4, "asymmetry": 0.0, "Vzz_axis": "along c", "isotope": "45Sc", "quadrupole_coupling_size_MHz": 7.42, "highest_NQR_line_MHz": 1.59}, "Sc2": {"Vzz_1e21_V_per_m2": -2.02, "asymmetry": 0.18, "Vzz_axis": "at right angles to c (towards a neighbouring Pd)", "isotope": "45Sc", "quadrupole_coupling_size_MHz": 10.8, "highest_NQR_line_MHz": 2.3}, "Sc3": {"Vzz_1e21_V_per_m2": -2.15, "asymmetry": 0.3, "Vzz_axis": "at 19° to its shortest bond (to Ru)", "isotope": "45Sc", "quadrupole_coupling_size_MHz": 11.4, "highest_NQR_line_MHz": 2.43}, "Ru": {"Vzz_1e21_V_per_m2": 9.05, "asymmetry": 0.0, "isotope": "101Ru", "quadrupole_coupling_size_MHz": 101, "highest_NQR_line_MHz": 30.2}, "Pd": {"Vzz_1e21_V_per_m2": -6.91, "asymmetry": 0.73, "isotope": "105Pd", "quadrupole_coupling_size_MHz": 110, "highest_NQR_line_MHz": 30.5}}}, "ground_state": {"method": "r²SCAN", "program": "our DFT code", "energy_above_hull_meV_per_atom": 5, "magnetic_order": "ferromagnetic"}, "notes_on_the_results": {"notes": ["At Ru and Pd, a coarser mesh of k-points may change the gradient by up to a quarter, or by 0.04 × 10²¹ V/m² where it is small.", "The remaining notes are on the crystal's structure and ground state.", "DFT often gives a metal weak moments that the real one lacks, so this one's may not be real."]}, "run_times": {"this_property": ["Our DFT code, r²SCAN single point with electric field gradients, 2 runs (28 atoms, spin-polarised): 71 s (5×5×5 k-mesh) and 1.8 min (6×6×6 k-mesh) on 16 vCPUs (Intel Xeon)."]}}